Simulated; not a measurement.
{"formula": "Pt5Cu7", "space_group": "P2", "property": "electric field gradients and quadrupole couplings", "method": {"name": "r²SCAN", "program": "dft", "known_error": "These runs use's own PAW data, which differ from the ground state's."}, "notes": ["The gradients are for atoms at rest. Vzz is the tensor's principal value of largest size. A coupling is the size of eQVzz/h, for the isotope's tabulated quadrupole moment Q (Stone, IAEA, INDC(NDS)-0833, 2021). A site's number counts its element's sites in the structure's order.", "Spin–orbit coupling is left out, which can move the gradients at and beside Pt. In our tests it moved some heavy elements' by next to nothing, and Bi's in Bi₂Se₃ by over half."], "caution": "Some of these results are doubtful; see the notes after them.", "values": {"sites": {"Pt1": {"Vzz_1e21_V_per_m2": 2.66, "asymmetry": 0.3, "Vzz_axis": "at 18° to its shortest bond (to Cu)"}, "Pt2": {"Vzz_1e21_V_per_m2": 2.35, "asymmetry": 0.08, "Vzz_axis": "at 40° to its shortest bond (to Cu)"}, "Pt3": {"Vzz_1e21_V_per_m2": 1.9, "asymmetry": 0.84, "Vzz_axis": "at 35° to its shortest bond (to Cu)"}, "Pt4": {"Vzz_1e21_V_per_m2": 2.37, "asymmetry": 0.15, "Vzz_axis": "at 90° to its shortest bond (to Cu)"}, "Pt5": {"Vzz_1e21_V_per_m2": -3.76, "asymmetry": 0.53, "Vzz_axis": "at 90° to its shortest bond (to Cu)"}, "Cu1": {"Vzz_1e21_V_per_m2": 0.97, "asymmetry": 0.93, "isotope": "63Cu", "quadrupole_coupling_size_MHz": 5.15, "highest_NQR_line_MHz": 2.92}, "Cu2": {"Vzz_1e21_V_per_m2": 2.51, "asymmetry": 0.25, "isotope": "63Cu", "quadrupole_coupling_size_MHz": 13.4, "highest_NQR_line_MHz": 6.75}, "Cu3": {"Vzz_1e21_V_per_m2": -2.0, "asymmetry": 0.62, "isotope": "63Cu", "quadrupole_coupling_size_MHz": 10.6, "highest_NQR_line_MHz": 5.64}, "Cu4": {"Vzz_1e21_V_per_m2": 2.16, "asymmetry": 0.49, "isotope": "63Cu", "quadrupole_coupling_size_MHz": 11.5, "highest_NQR_line_MHz": 5.98}, "Cu5": {"Vzz_1e21_V_per_m2": -1.09, "asymmetry": 0.98, "isotope": "63Cu", "quadrupole_coupling_size_MHz": 5.8, "highest_NQR_line_MHz": 3.33}, "Cu6": {"Vzz_1e21_V_per_m2": -2.26, "asymmetry": 0.13, "isotope": "63Cu", "quadrupole_coupling_size_MHz": 12.0, "highest_NQR_line_MHz": 6.04}, "Cu7": {"Vzz_1e21_V_per_m2": -2.11, "asymmetry": 0.06, "isotope": "63Cu", "quadrupole_coupling_size_MHz": 11.2, "highest_NQR_line_MHz": 5.62}}}, "structure": {"cell": {"a": 4.569, "b": 8, "c": 4.634, "beta": 110.05}, "sites": [["Pt", "1a", 0, 0, 0], ["Pt", "1a", 0, 0.3426, 0], ["Pt", "1b", 0, 0.1714, 0.5], ["Pt", "1b", 0, 0.5169, 0.5], ["Pt", "1c", 0.5, 0.8272, 0], ["Cu", "1a", 0, 0.6709, 0], ["Cu", "1b", 0, 0.8382, 0.5], ["Cu", "1c", 0.5, 0.1694, 0], ["Cu", "1c", 0.5, 0.5047, 0], ["Cu", "1d", 0.5, 0.0008, 0.5], ["Cu", "1d", 0.5, 0.3426, 0.5], ["Cu", "1d", 0.5, 0.6727, 0.5]], "relaxed_in": "r²SCAN", "starting_structure": "a calculated one from the Alexandria database"}, "ground_state": {"method": "r²SCAN", "program": "dft", "energy_above_hull_meV_per_atom": 22, "magnetic_order": "none"}, "notes_on_the_results": {"notes": ["At Pt1, a coarser mesh of k-points changes the gradient by 6%.", "At Pt2, a coarser mesh of k-points changes the gradient by 13%.", "At Pt3, a coarser mesh of k-points changes the gradient by 8%.", "At Pt5, a coarser mesh of k-points changes the gradient by 8%.", "By Löwdin's projections in the DFT code, Pt1's d orbitals hold 9.11 electrons, and dxy + dx²−y² − (dxz + dyz)/2 − dz² is −0.04, with z along the axis of Vzz; Pt4's d orbitals hold 9.20 electrons, and dxy + dx²−y² − (dxz + dyz)/2 − dz² is −0.10, with z along the axis of Vzz; Pt5's d orbitals hold 9.24 electrons, and dxy + dx²−y² − (dxz + dyz)/2 − dz² is +0.07, with z along the axis of Vzz. These counts move charge from anions to cations, so they compare only between sites with like neighbours, and to about 0.03 electron. A positive imbalance makes Vzz more positive, but uneven p orbitals, which aren't counted, often outweigh it.", "The gradient at Pt1, Pt2, Pt3, Pt4 and Pt5 is what is left of large parts that cancel.", "At Cu1, Cu2, Cu3, Cu4, Cu5, Cu6 and Cu7, a coarser mesh of k-points may change the gradient by up to a quarter, or by 0.04 × 10²¹ V/m² where it is small.", "We haven't compared a gradient at Pt1, Pt2, Pt3, Pt4 and Pt5 with measurement, so the known error doesn't cover it.", "Where the asymmetry is near 1, Vzz's sign and axis say little."]}, "run_times": {"this_property": ["r²SCAN single point with electric field gradients (12 atoms, 1,152 k-points): 46 s on 16 vCPUs (Intel Xeon).", "r²SCAN single point with electric field gradients on a coarser k-mesh as a check (12 atoms, 528 k-points): 2.1 min on 4 vCPUs (Intel Xeon).", "r²SCAN single point (12 atoms, 528 k-points): 96 s on 16 vCPUs (Intel Xeon).", "Together these used 46 vCPU-minutes."]}}